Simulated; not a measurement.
{"formula": "Mn2Zn11", "space_group": "I-43m", "property": "relaxed structure and formation energy", "method": {"name": "r²SCAN", "program": "dft", "known_error": "On magnetic metals in our tests, it missed measured formation enthalpies by 0.08 eV per atom and volumes by 2% on average. Its competing phases and elements may have used any of our builds. Put on one zero, their energies agreed within 0.13 meV per atom in nine of ten, but about one magnetic run in fifty ended in another state."}, "notes": ["A learned potential took the relaxation's first steps, and DFT finished it. No distortion of lower symmetry was looked for, except any that an order of spins or orbitals brings, so the crystal may be unstable against one.", "The hull is built from a list of measured and predicted phases of these elements, in the same method. Most of those were relaxed by a learned potential and then loosely by DFT, which in a few left the potential's cell as it was.", "In our tests the cohesive energies of 22 transition metals missed by 0.4 eV per atom on average, and a compound carries its elements' errors in proportion.", "The states at the Fermi level are averaged over about 0.1 eV.", "A label such as Zn1 counts that element's sites, in the structure's order.", "The formation energy is relative to antiferromagnetic δ-Mn (lower in r²SCAN than its usual form) and hcp Zn.", "Our list of phases has no other structure of this formula, so none was compared.", "r²SCAN can give a metal moments that are too large, or that the real one lacks, and can choose the wrong order."], "structure": {"cell": {"a": 9.047}, "sites": [["Mn", "8c", 0.1714, 0.1714, 0.1714], ["Zn", "8c", 0.391, 0.391, 0.391], ["Zn", "12e", 0.3546, 0, 0], ["Zn", "24g", 0.1907, 0.1907, 0.459]], "relaxed_in": "r²SCAN", "before_relaxation": {"source": "a guess, made by putting other elements into another crystal's structure, and relaxing or resizing it with learned potentials", "space_group": "I-43m", "cell": {"a": 9.079}, "sites": [["Mn", "8c", 0.1712, 0.1712, 0.1712], ["Zn", "8c", 0.3898, 0.3898, 0.3898], ["Zn", "12e", 0.3537, 0, 0], ["Zn", "24g", 0.187, 0.187, 0.4632]]}}, "values": {"formation_energy_eV_per_atom": -0.057, "energy_above_hull_meV_per_atom": 5, "cohesive_energy_eV_per_atom": 1.8, "band_gap_eV": 0.0, "states_at_fermi_level_per_eV_per_atom": 0.22, "unenhanced_sommerfeld_coefficient_mJ_per_K2_per_mol_of_atoms": 0.53, "density_g_per_cm3": 7.44, "volume_Å3_per_atom": 14.24, "magnetic_order": "antiferromagnetic", "kind_of_order_is_decided_in_this_method": true, "net_moment_μB_per_formula_unit": 0.0, "dimensions_of_bonding": 3, "is_polar": false, "nearest_neighbours_Å": {"Mn–Zn": 2.61, "Zn–Zn": 2.62}, "neighbours": {"Mn": "12 Zn (6 at 2.61, 3 at 2.66 and 3 at 2.75 Å) [icosahedron]", "Zn1": "9 Zn (3 at 2.62, 3 at 2.64 and 3 at 2.79 Å) and 3 Mn at 2.66 Å [icosahedron]", "Zn2": "11 Zn at 2.62 to 2.97 Å and 2 Mn at 2.75 Å", "Zn3": "2 Mn at 2.61 Å and 9 Zn at 2.62 to 2.97 Å"}, "lowest_mixture_of_other_formulas": [{"formula": "MnZn3", "space_group": "Pm-3m", "share_of_atoms": 0.615, "formation_energy_eV_per_atom": -0.101, "structure_is_from": "the Materials Project"}, {"formula": "Zn", "share_of_atoms": 0.385}], "energy_above_that_mixture_meV_per_atom": 5}, "notes_on_the_results": {"notes": ["The relaxed crystal is itself among the listed phases, one built by analogy with a form of Ni₂Zn₁₁."]}, "run_times": {"relaxation_and_ground_state": ["The learned potential PET-OMat, first guess at the structure, which DFT may not use (26 atoms): 9 s on 4 vCPUs (AMD EPYC).", "r²SCAN single point, 2 runs (26 atoms, spin-polarised): 44 s (3×3×3 k-mesh) and 72 s (108 k-points, light settings) on 4 vCPUs (Intel Xeon).", "r²SCAN single point, 10 runs (spin-polarised): from 9 s (26 atoms, 6×6×6 k-mesh, light settings) to 2.1 min (52 atoms, 108 k-points, light settings) on 16 vCPUs, summing to 7.7 min.", "r²SCAN relaxation, 2 runs (spin-polarised): 32 s (26 atoms, 5×5×5 k-mesh, 6 steps) and 1.8 min (52 atoms, 54 k-points, 5 steps) on 16 vCPUs (Intel Xeon).", "r²SCAN single point with band energies (52 atoms, 128 k-points, bands at 36 k-points, spin-polarised): 2.2 min on 16 vCPUs (Intel Xeon).", "Together these used 3.4 vCPU-hours."]}}